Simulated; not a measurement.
{"formula": "K3Pm2DyS6", "space_group": "C2/m", "property": "band gap", "method": {"name": "HSE06, without phonons or spin–orbit coupling", "program": "our DFT code", "known_error": "In our tests on six semiconductors with 4f electrons in the core, HSE06's gap was narrower than the measured one, mostly an edge of absorption, by 0.35 eV on average and by up to 0.6."}, "notes": ["HSE06's band edges were sought on its k-mesh, at points where the ground state's bands lie at or near their edges, and where its own levels pointed to a narrower gap. So a place that symmetry doesn't fix is usually taken from those bands, and is only rough.", "Real 4f levels can lie within the gap, and absorb light below it.", "Coordinates of k are in the reciprocal axes of the conventional cell.", "The remaining notes are on the crystal's structure and ground state.", "Pm and Dy are calculated as trivalent, with their 4f electrons held in the core, so those moments and levels are left out. Their PAW files are pslibrary's, regenerated with an added f projector that was set by agreement with VASP."], "structure": {"cell": {"a": 7.098, "b": 12.295, "c": 7.653, "beta": 108.02}, "sites": [["K", "2a", 0, 0, 0], ["K", "4g", 0, 0.3324, 0], ["Pm", "4h", 0, 0.1665, 0.5], ["Dy", "2d", 0, 0.5, 0.5], ["S", "4i", 0.2431, 0, 0.7078], ["S", "8j", 0.2324, 0.3368, 0.7077]], "relaxed_in": "r²SCAN+rVV10", "starting_structure": "a calculated one from the Alexandria database"}, "values": {"band_gap_eV": 3.16, "gap_type": "indirect", "valence_top_at": "Γ", "conduction_bottom_at": "zone-boundary point k = (0, 1, 0)", "least_direct_gap_eV": 3.52, "least_direct_gap_at": "near k = (0, 0.89, 0)"}, "ground_state": {"method": "r²SCAN+rVV10", "program": "our DFT code", "energy_above_hull_meV_per_atom": 2, "band_gap_eV": 2.56, "magnetic_order_without_4f_moments": "none"}, "run_times": {"this_property": ["Our DFT code, HSE06 single point with band energies (12 atoms, 30 k-points, bands at 5 k-points): 3.3 min on 16 vCPUs (Intel Xeon)."]}}